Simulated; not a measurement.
{"step": "NH3* → NH2* + H*", "covered_by": "N(CH3)2*, 4 in the cell, or 3.6 a nm²", "face": "Mo(321)", "about": "Part of a network of reactions for the thermal atomic layer deposition of Mo on itself. The slab was cut from the crystal at rev-vdW-DF2's lattice (a = 3.149 Å), and is 8.2 Å thick, with its lowest 45% of atoms held. It has narrow (110) terraces, between close-packed steps. In rev-vdW-DF2's tests of this slab with Cl, CO and an adatom, a finer k-mesh than the energies' moved an energy of adsorption by up to 0.02 eV (0.9%), a wider cell (where the site was the same) by 0.010 eV (0.5%), and more held layers by 0.007 eV (0.4%), where the percentages are of those energies' mean size.", "method": "Plane-wave PAW DFT in our DFT code. rev-vdW-DF2 made the structures and vibrations, from starts that learned potentials proposed, and r²SCAN+rVV10, optB88-vdW and RPBE are single points on those structures. optB88-vdW is close kin to rev-vdW-DF2, so their agreement shows little. RPBE has no dispersion, so it binds large fragments too weakly, to the slab and to each other. A star marks what is adsorbed. Energies are electronic, with no zero-point energy unless they say so. PET-MAD ran with D3 dispersion. The slab is Mo66, with its lowest 30 atoms held, in a cell of 1.11 nm² by 25 Å, with a dipole correction. Its k-mesh is 2×2 shifted for structures and 3×3 for energies, which are extrapolated from a Gaussian smearing of 0.2 eV. Each energy had a search for lower electronic states. rev-vdW-DF2's also tested for a magnet, and the other methods have spin only where it found one. In a bond or a structure the slab's atoms are marked (s) and the layer's (l), and z is from the slab's highest atom under the layer alone. Atoms count as bonded within 1.22 times the sum of their covalent radii plus 0.1 Å, and hollows of different stacking aren't told apart. Wavenumbers are with the slab held still, so by the reduced mass the stretch of a bond to one of its atoms is too low, by up to about half where that atom is much the lighter. The layer is held still too, so the stretch of a heavy atom's bond to one of its light atoms can be several times too low. The layer's copies are spectators, and whatever the equation names is added to them. Every structure has that same count, which stay whole on the slab but are arranged anew, and its energy is taken against the layer alone, as its own search arranged it, which needn't be the lowest way. What is added can squeeze the spectators into the rest of a small cell, which can cost more than on a wide face at this coverage. Only a metal atom that is added, bare or in a complex, may bond to spectators, and not if one of its ligands is their like. Any other bond to one counts as another species, and so as another step. Whether such a layer would form, or last at a process's temperature, isn't tested here. Each reactant and product is at its lowest found, in a cell of its own with the whole layer.", "the_layer_alone_in_rev-vdW-DF2": {"copies_by_their_bonds": {"N to 2 Mo": 4}}, "search": "The learned potential PET-MAD began 18 scans and 40 guesses with the bonds half made, tried tops in 112 further arrangements of the spectators, and refined the lowest. DFT tried 2 of its lowest paths, and a lower one may exist. Moves between sites, of the spectators too, are taken to be faster than the step.", "known_errors": ["Against 15 barriers of small molecules on Ru, Rh, Ir and NiAl, derived from measurements (three are those of functionals that match molecular beams, one of them RPBE), the mean absolute error was 0.41 eV (46% of the mean size) in rev-vdW-DF2, 0.50 (55%) in r²SCAN+rVV10, 0.35 (39%) in optB88-vdW and 0.16 (18%) in RPBE. On average rev-vdW-DF2 put the 7 from the gas 0.56 eV (77%) too low, the 5 splittings on the surface 0.29 eV (31%) too low and the 3 recombinations 0.28 eV (22%) too high. In rev-vdW-DF2, 29 differences between them of over 0.2 eV (0.87 on average) were 58% off, and 86% had the right sign. So rev-vdW-DF2 missed our pass mark (0.2 eV and 25%, with differences under 50% off and 85% right in sign). RPBE met it. Trends between faces are barely tested. No measured case had a halogen, a precursor or a large ligand, or was on Mo or a silicide.", "That check is of clean faces. Among spectators only two values were checked, water's binding among O on Ru and CO's barrier to burning among O on Rh (with 0.44 of a layer, against the measured 0.5), and the mean absolute error was 0.18 eV (20% of the mean size) in rev-vdW-DF2, 0.33 (37%) in r²SCAN+rVV10, 0.18 (21%) in optB88-vdW and 0.27 (30%) in RPBE. These are too few for a pass.", "A lower arrangement may exist. A fragment that is no step's reactant has seldom had such a start.", "Of 161 random states and tops on covered faces, a search twice as long from another seed found one lower by over 0.1 eV for 29 (18%), by 1.12 eV at most, and only a higher one for 25. It found one for 1 of the 2 that had none.", "In 14 random cases with no spin in the narrower cells, VASP's r²SCAN+rVV10 gave the saddles' heights over their two ends within 0.008 eV of this program's on average (1.0% of their mean size), and 0.04 eV at worst."], "outcome": "The top is a saddle that was converged on DFT's forces, with a negative curvature along its mode. DFT relaxations from its two sides gave the structures before and after it. Those could stop at 0.05 eV/Å, so either may be a shelf and no true minimum.", "top_above_the_reactants_eV": {"covered": {"rev-vdW-DF2": 0.6, "r²SCAN+rVV10": 0.65, "optB88-vdW": 0.68, "RPBE": 0.73, "range": "0.13 eV, 20% of their mean size (0.08 eV without RPBE)"}, "clean": {"rev-vdW-DF2": 0.65, "r²SCAN+rVV10": 0.62, "optB88-vdW": 0.68, "RPBE": 0.74}}, "top_above_the_free_molecule_eV": {"covered": {"rev-vdW-DF2": -0.09, "r²SCAN+rVV10": -0.15, "optB88-vdW": -0.04, "RPBE": 0.75, "range": "0.90 eV, 350% of their mean size (0.11 eV without RPBE)", "signs": "differ, but only by RPBE's"}, "clean": {"rev-vdW-DF2": -0.54, "r²SCAN+rVV10": -0.67, "optB88-vdW": -0.51, "RPBE": -0.02}}, "top_above_the_products_eV": {"covered": {"rev-vdW-DF2": 1.95, "r²SCAN+rVV10": 2.21, "optB88-vdW": 1.99, "RPBE": 1.88, "range": "0.33 eV, 16% of their mean size (0.26 eV without RPBE)"}, "clean": {"rev-vdW-DF2": 1.95, "r²SCAN+rVV10": 2.09, "optB88-vdW": 1.99, "RPBE": 1.98}}, "reaction_energy_eV": {"covered": {"rev-vdW-DF2": -1.35, "r²SCAN+rVV10": -1.57, "optB88-vdW": -1.31, "RPBE": -1.15, "range": "0.42 eV, 31% of their mean size (0.26 eV without RPBE)", "signs": "agree"}, "clean": {"rev-vdW-DF2": -1.3, "r²SCAN+rVV10": -1.47, "optB88-vdW": -1.31, "RPBE": -1.24}}, "rise_of_the_top_from_the_clean_face_eV": {"rev-vdW-DF2": 0.45, "r²SCAN+rVV10": 0.52, "optB88-vdW": 0.47, "RPBE": 0.76, "range": "0.31 eV, 56% of their mean size (0.07 eV without RPBE)", "signs": "agree"}, "rates": {"about": "By transition-state theory, at kT/h over the highest in free energy of the top and the two sides, with no tunnelling, diffusion or count of equivalent paths. Where two fragments meet, a constant is per site, and is to be multiplied by both coverages. The adsorbate's atoms vibrate harmonically on a rigid slab, with imaginary modes and those under 50 cm⁻¹ raised to that, which understates the entropy of what is loosely bound. They leave out the layer's own vibrations and the entropy of its arrangements.", "°C": [200, 300, 400], "forward": {"rev-vdW-DF2_zero_point_change_to_the_top_eV": -0.19, "rev-vdW-DF2_prefactor_over_the_top_at_300_°C_per_s": "2.4e+12", "log10_rate_constant_per_s": {"rev-vdW-DF2": [7.9, 8.7, 9.3], "r²SCAN+rVV10": [7.5, 8.4, 9.0], "optB88-vdW": [7.1, 8.1, 8.8], "RPBE": [6.6, 7.6, 8.3], "range": [1.3, 1.1, 1.0], "range_without_RPBE": [0.8, 0.6, 0.5]}}, "backward": {"rev-vdW-DF2_zero_point_change_to_the_top_eV": -0.07, "rev-vdW-DF2_prefactor_over_the_top_at_300_°C_per_s": "1.3e+13", "log10_rate_constant_per_s": {"rev-vdW-DF2": [-7.0, -3.4, -0.9], "r²SCAN+rVV10": [-9.8, -5.7, -2.9], "optB88-vdW": [-7.4, -3.7, -1.2], "RPBE": [-6.2, -2.8, -0.4], "range": [3.6, 2.9, 2.5], "range_without_RPBE": [2.8, 2.3, 2.0]}}, "from_the_gas": {"about": "Of an ideal gas that is trapped at every collision, and then either leaves or takes this step, on 15 sites a nm². It assumes a free way to where the path begins, which may be a ready hole in the layer, so the real chance may be orders of magnitude lower.", "collisions_per_site_and_s_at_10_Pa": [20000.0, 18000.0, 16000.0], "log10_chance_per_collision_if_the_way_in_is_free": {"rev-vdW-DF2": [-1.4, -1.7, -1.8], "r²SCAN+rVV10": [-0.8, -1.2, -1.4], "optB88-vdW": [-2.0, -2.1, -2.2], "RPBE": [-10.3, -9.0, -8.1], "range": [9.5, 7.8, 6.7], "range_without_RPBE": [1.2, 0.9, 0.8]}}}, "in_rev-vdW-DF2": {"apart": {"NH3*": "N to 1 Mo", "H*": "H to 2 Mo", "NH2*": "N to 2 Mo"}, "along_the_path": {"before": {"eV_against_the_top_on_the_structures_mesh": -0.59, "parting_N1–H4_Å": 1.02, "bonded": "N to 1 Mo"}, "top": {"eV_against_the_top_on_the_structures_mesh": 0.0, "parting_N1–H4_Å": 1.33, "bonded": "N to 2 Mo; H to 1 Mo"}, "after": {"eV_against_the_top_on_the_structures_mesh": -1.59, "parting_N1–H4_Å": 2.9, "bonded": "N to 2 Mo; H to 3 Mo"}}, "at_the_top": {"bonds_to_the_slab_Å": {"N1–Mo(s)": [2.26, 2.37], "H4–Mo(s)": [1.93]}, "own_bonds_Å": {"N1–H2": 1.03, "N1–H3": 1.03, "N1–H4": 1.33}, "bader_charge_e": -0.34, "bader_charges_e": {"N1": -1.13, "H2": 0.36, "H3": 0.36, "H4": 0.07}, "work_function_eV": {"the_layer_alone": 3.26, "with_it": 3.11}, "wavenumbers_cm-1": "1285i 204 235 383 444 557 769 1056 1385 1525 3191 3340", "to_the_nearest_spectators_Å": ["H2–H(l) 2.19", "H4–H(l) 2.39", "H3–C(l) 2.74"], "structure_Å": "N1 0.00 0.00 0.70; H2 0.44 0.32 1.58; H3 -0.92 -0.42 0.92; H4 0.38 -1.19 0.24; Mo(s) 1.60 -0.38 -1.01; Mo(s) -0.35 1.53 -0.92; H(l) 2.46 -0.22 2.20; H(l) 1.05 -2.90 1.76; C(l) -3.25 -0.06 2.31"}}, "doubts": ["The barrier to getting through the layer from the gas has no estimate here, and may be what limits this step."], "run_times": ["a search for a fragment's layers with the learned potential PET-MAD (156 atoms): 4,475 s on 16 vCPUs (AMD EPYC).", "anneals by molecular dynamics, and relaxations with a learned potential, and not DFT (102 atoms): 119 s on one shared H100.", "relaxations with a learned potential, and not DFT (102 atoms): 2 s on one shared H100.", "rev-vdW-DF2 relaxation of a slab in our DFT code, 4 runs (102 atoms): 130 to 244 s each on 16 vCPUs (AMD EPYC, Intel Xeon).", "rev-vdW-DF2 single point on a slab in our DFT code, with a search for lower electronic states, 3 runs (102 to 106 atoms): 28 to 530 s each on 16 vCPUs (AMD EPYC).", "a search for a fragment's poses with the learned potential PET-MAD (70 atoms): 137 s on 16 vCPUs (AMD EPYC).", "a search for a step's saddles with the learned potential PET-MAD, 2 runs (70 to 106 atoms): 1,187 to 2,178 s each on 16 vCPUs (AMD EPYC, Intel Xeon).", "a search for a fragment's poses among spectators with the learned potential PET-MAD (106 atoms): 395 s on 16 vCPUs (AMD EPYC).", "rev-vdW-DF2 search for a saddle and its ends in our DFT code, with the learned potential PET-MAD choosing the steps (106 atoms): 858 s on 16 vCPUs (Intel Xeon).", "r²SCAN+rVV10 single point on a slab in our DFT code, with a search for lower electronic states, 2 runs (102 to 106 atoms): 185 to 228 s each on 16 vCPUs (AMD EPYC).", "optB88-vdW single point on a slab in our DFT code, with a search for lower electronic states, 2 runs (102 to 106 atoms): 63 to 95 s each on 16 vCPUs (AMD EPYC).", "RPBE single point on a slab in our DFT code, with a search for lower electronic states, 2 runs (102 to 106 atoms): 81 to 107 s each on 16 vCPUs (AMD EPYC, Intel Xeon).", "rev-vdW-DF2 force constants of an adsorbate by finite differences in our DFT code (106 atoms): 1,118 s on 16 vCPUs (Intel Xeon)."]}